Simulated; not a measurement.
{"property": "XPS core-level shifts at a defect", "host": "zinc-blende BAs", "formula": "BAs", "space_group": "F-43m", "defect": "Be on a site of B next to a vacancy of As", "symbol": "Be_B–v_As(0)", "charge": 0, "series": ["Core-level shifts of Be in zinc-blende BAs", "Core-level shifts of the host's atoms around a guest on a site of B next to a vacancy of As in zinc-blende BAs"], "method": "Every value is calculated by DFT, and not measured, in the plane-wave PAW program VASP 6.6.1. The cell has 216 sites, on a lattice from r²SCAN in our DFT code, with one mean-value k-point, a cutoff of 320 eV and the PAW files As_GW, B_GW and Be_GW. The start is the lowest state of this charge in an earlier search of many sites, shapes and spins, in r²SCAN and HSE06. Its relaxation is in the meta-GGA r²SCAN, as a closed shell. That state's bonds, charges and core levels are used to choose at most three atoms, within 5.5 Å of the defect. On that structure, r²SCAN, the screened hybrid HSE06 and the GGA PBEsol give each one's binding energy as the difference of two total energies (ΔSCF), without and with a whole core hole. Its electron leaves the cell, the valence electrons relax, and the atoms and the other core electrons are held. The hole has no spin, and there is no spin–orbit coupling. Such an energy holds a constant of the PAW file, so only its shift is given, from a reference in the same supercell. Our own code aligns each cell with the perfect one by its far atoms' core levels, and takes out the potential of a charged defect's images, as Kumagai and Oba's point charges (Phys. Rev. B 89, 195205) in the crystal's calculated static permittivity. The warm-ups start from neutral atoms' density, which in a charged cell draws a harmless warning from VASP's mixer (BRMIX).", "definitions": "A positive shift is to a higher binding energy. It's that between two peaks of one sample, with one Fermi level, in the limit of few defects. A defect that moves the Fermi level also moves all the peaks together, which isn't counted. A charged defect's own potential is counted, with no screening by free carriers or by a nearby defect of the other sign. The initial-state part is from the Kohn–Sham core level in the ground state, and the screening part is the rest, which is negative where the electrons screen the hole better than at the reference. The final state is the one that an SCF with a closed shell reached, and there are no satellites, widths or intensities. Few atoms lie beside a dilute defect, so a shift doesn't show that its peak could be seen. A small v is a vacancy.", "lab_check": "This method missed its lab check, whose mark was a mean miss of 25%. On 36 shifts of a host's atom with one or two known bonds changed, r²SCAN's mean miss was 0.63 eV, or 56% of the measured shifts' mean size (59% in HSE06 and 52% in PBEsol). Of the 34 that were measured at 0.3 eV or more, it gave 33 the right sign and 1 almost no shift, but it gave the smaller shift of Si–H in silicon the wrong sign. All are lines of O, C, Si, Ge or As, so no metal's line was checked, and none was measured at a lone defect in a bulk crystal. They are of the same bond at a surface, at an interface or in a film, where its strain, screening and charge differ. Our shift was too large in 13 of the 14 where our defect was charged (mostly O–H), and too small in 15 of the 22 where it was neutral. On 6 shifts between two forms of a guest, mostly in heavily doped or implanted samples, r²SCAN's mean miss was 2.55 eV (89%), with every sign right. Most of that miss is from two shifts in SiO₂ between forms of opposite charge, which it made about 2.5 times too large.", "known_error": "In our tests in r²SCAN, a cell about twice as large moved 35 shifts at 16 charged defects by a mean 0.02 eV (1.5% of their mean size) and at most 0.08, and 12 shifts at 6 neutral ones by a mean 0.04 eV (6%) and at most 0.15, at a deep defect in silicon. A cutoff of 600 eV with harder PAW files for the light elements moved 20 shifts by a mean 0.01 eV (0.7%). Like atoms' core levels in the perfect cells differ by up to 0.04 eV, and mostly by under 0.01, so a shift of under 0.1 eV means little. Searching 61 defects again, with three times the random moves, found a lower state at 7 of their 183 stable charges (4%).", "notes": ["With one k-point, atoms that should be alike beside a deep defect in silicon can differ in their places and shifts, and the most shifted of them is the one given. This host has shown the same error.", "For Be 1s, r²SCAN's initial-state shifts are rough, and so are its screening parts. The whole shifts aren't affected.", "This PAW file for As freezes the shallow 3d shell that holds the hole, which can put its shifts off, above all beside O or F. ", "In our test on one pair of gas molecules, the frozen core of this PAW file for B made the B 1s shift 7% larger than all-electron ΔSCF's in PySCF."], "lines": [{"line": "Be 1s", "atom": "Be1", "which": "the defect's own Be", "neighbours_in_r²SCAN": "3 As at 2.18 Å", "against": "the line of Be_B(-1) in the same crystal", "shift_eV": {"r²SCAN": 1.7, "HSE06": 1.79, "PBEsol": 1.67}, "agreement_between_methods": "The three methods agree on the sign. They span 0.12 eV, or 7% of their mean size.", "parts_in_r²SCAN_eV": {"initial_state": 1.83, "screening": -0.13}, "alignment_and_images_included_in_r²SCAN_eV": 0.2, "reference_sites_in_r²SCAN": [{"neighbours": "4 As at 2.13 to 2.14 Å"}]}, {"line": "As 3d", "atom": "As5", "which": "the As whose bonds the defect changes most, or one of several such, which is on or near a site of its own, 2.2 Å from the nearest part of the defect", "neighbours_in_r²SCAN": "3 B at 2.06 to 2.09 Å and 1 Be at 2.18 Å", "against": "the line of As in the perfect crystal", "shift_eV": {"r²SCAN": -0.64, "HSE06": -0.64, "PBEsol": -0.6}, "agreement_between_methods": "The three methods agree on the sign. They span 0.04 eV, or 6% of their mean size.", "parts_in_r²SCAN_eV": {"initial_state": -0.64, "screening": 0.0}, "alignment_and_images_included_in_r²SCAN_eV": -0.09, "reference_sites_in_r²SCAN": [{"neighbours": "4 B at 2.07 Å"}]}, {"line": "B 1s", "atom": "B4", "which": "the B whose bonds the defect changes most, or one of several such, which is on or near a site of its own, 2.2 Å from the nearest part of the defect", "neighbours_in_r²SCAN": "3 As at 2.04 Å", "against": "the line of B in the perfect crystal", "no_value": {"r²SCAN": "With the core hole, the far atoms feel about half of the usual charge or less, by a rough test of ours. So unless a filled defect level is only polarised, the valence band may have given the defect much of an electron, leaving a hole spread over the cell, whose energy this cell can't give."}}], "structure_in_r²SCAN": {"shape": "One Be lies on a 4-fold site of B, with 3 As at 2.18 Å. A 4-fold site of As is empty, 1.80 Å from the Be.", "largest_force_eV_per_Å": 0.03, "triplet_above_the_closed_shell_at_this_structure_and_k_point_eV": 0.89, "nearest_and_most_shifted_atoms": {"columns": "atom, x, y and z (Å from the defect's middle), and initial-state shift (eV; As 3d, B 1s and Be 1s) from its own site in the perfect crystal, or for one of the defect's own atoms from its reference", "rows": ["Be1 0.520 0.520 -0.520 +1.83", "B2 0.741 -1.759 1.759 +0.55", "B3 -1.758 -1.759 -0.740 +0.54", "B4 -1.759 0.741 1.760 +0.55", "As5 1.855 -0.573 -1.854 -0.64", "As6 -0.574 1.855 -1.854 -0.64", "As7 1.854 1.855 0.574 -0.64", "As8 -0.524 -2.889 2.890 +0.09", "As9 -2.889 -2.889 0.524 +0.08", "As10 -2.889 -0.524 2.890 +0.09", "As11 -2.897 -0.497 -1.867 +0.04", "As12 1.867 -0.497 2.898 +0.04", "As13 -0.497 -2.897 -1.867 +0.04", "As14 -0.497 1.867 2.898 +0.04", "As15 -2.897 1.867 0.498 +0.04", "As16 1.867 -2.897 0.498 +0.04", "B17 0.694 -1.735 -3.090 -0.19", "B18 -1.736 0.694 -3.090 -0.19"]}, "references": {"Be_B(-1)": "One Be lies on a 4-fold site of B, with 4 As at 2.13 to 2.14 Å."}, "primitive_cell_Å": ["2.3922 -2.3922 0.0000", "-2.3922 0.0000 -2.3922", "2.3922 2.3922 0.0000"], "supercell_matrix": [[-3, 0, 3], [-3, 0, -3], [-3, -6, -3]], "nearest_image_Å": 14.4}, "run_times": ["r²SCAN relaxation in VASP, with core levels and a triplet's single point, 2 runs (215 to 216 atoms): 519 to 532 s each on 16 vCPUs (AMD EPYC, Intel Xeon).", "r²SCAN relaxation of the perfect cell in VASP, with core levels (216 atoms): 388 s on 16 vCPUs (AMD EPYC).", "r²SCAN single point in VASP, and its Bader charges in critic2 (216 atoms): 219 s on 16 vCPUs (Intel Xeon).", "r²SCAN single points without a core hole and with each, in VASP, from a semilocal warm-up, 4 runs (215 to 216 atoms): 298 to 555 s each on 16 vCPUs (AMD EPYC, Intel Xeon).", "HSE06 single point without a core hole, in VASP, from a semilocal warm-up, 3 runs (215 to 216 atoms): 762 to 863 s each on 16 vCPUs (AMD EPYC, Intel Xeon).", "HSE06 single point with a core hole, in VASP, from a semilocal warm-up, 4 runs (215 to 216 atoms): 546 to 1,591 s each on 16 vCPUs (AMD EPYC, Intel Xeon).", "PBEsol single points without a core hole and with each, in VASP, from a semilocal warm-up, 3 runs (215 to 216 atoms): 149 to 235 s each on 16 vCPUs (AMD EPYC, Intel Xeon).", "PBEsol single point without a core hole, in VASP, from a semilocal warm-up (216 atoms): 89 s on 16 vCPUs (AMD EPYC)."]}